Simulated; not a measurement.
{"formula": "CsSnCl3", "space_group": "Pm-3m", "property": "relaxed structure and ground state", "method": {"name": "MS2", "program": "VASP 6.6.1", "in_general": "The crystal is relaxed with density functional theory in VASP, a plane-wave PAW code, using MS2, a meta-GGA functional, with spin. DFT starts from a learned potential's guess (PET-MAD or PET-OMat) where that lies near the starting structure, and from the starting structure too where the guess goes far. A few collinear magnetic orders are tried wherever a moment survives, and the relaxation keeps the starting symmetry unless such an order lowers it. All this is at 0 K, for perfectly ordered crystals, without zero-point energy, spin–orbit coupling, a Hubbard U or long-range dispersion forces. VASP gives the energies, forces and stresses, and our own optimiser moves the atoms and the cell, with the stress corrected for the finite cutoff. In our tests, runs on one structure settled in states up to 0.17 eV per atom apart, and volumes were up to 8% too small."}, "structure": {"cell": {"a": 5.567}, "sites": [["Cs", "1a", 0, 0, 0], ["Sn", "1b", 0.5, 0.5, 0.5], ["Cl", "3c", 0, 0.5, 0.5]], "relaxed_in": "MS2", "starting_structure": "a calculated one from the Materials Project", "before_relaxation": {"space_group": "Pm-3m", "cell": {"a": 5.565}, "sites": [["Cs", "1a", 0, 0, 0], ["Sn", "1b", 0.5, 0.5, 0.5], ["Cl", "3c", 0, 0.5, 0.5]]}}, "values": {"volume_Å3_per_atom": 34.5, "density_g_per_cm3": 3.45, "formation_energy_eV_per_atom": -1.516, "band_gap_eV": 0.9, "least_direct_gap_eV": 0.9, "magnetic_order": "none"}, "notes_on_the_results": {"notes": ["Relaxed CsSnCl₃: space group Pm-3m, 5 atoms in the primitive cell, 34.50 Å³ per atom, 3.45 g/cm³", "Neighbours: Cs has 12 Cl at 3.94 Å [CsCl₁₂ cuboctahedron]. Sn has 6 Cl at 2.78 Å [SnCl₆ octahedron]. Cl has 2 Sn at 2.78 Å (180° apart) and 4 Cs at 3.94 Å.", "Formation energy: −1.516 eV per atom, from bcc Cs (space group Im-3m), white Sn (space group I4_1/amd; MS2 puts this form 43 meV per atom lower than grey Sn) and Cl₂ molecules.", "Magnetism: no moments survive from a start with parallel spins.", "Band gap (MS2): 0.90 eV, direct, at R."]}, "run_times": {"this_calculation": ["VASP, MS2 single point (5 atoms, 32 k-points, spin-polarised, light settings): 57 s on 4 vCPUs (AMD EPYC).", "The learned potential PET-OMat, finite-difference Hessian to precondition DFT's relaxation, 2 runs (5 atoms): 9 s each on 4 vCPUs.", "VASP, MS2 relaxation, 2 runs (5 atoms, 3 steps): 2.7 min (108 k-points) and 3.8 min (54 k-points) on 4 vCPUs.", "VASP, MS2 single point with band energies (5 atoms, 54 k-points, bands at 48 k-points): 3.6 min on 4 vCPUs (Intel Xeon).", "Together these used 45 vCPU-minutes."]}}